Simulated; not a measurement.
{"formula": "NbCo2", "space_group": "I4_1/amd", "property": "relaxed structure and ground state", "method": {"name": "MS2", "program": "VASP 6.6.1", "in_general": "The crystal is relaxed with density functional theory in VASP, a plane-wave PAW code, using MS2, a meta-GGA functional, with spin. DFT starts from a learned potential's guess (PET-MAD or PET-OMat) where that lies near the starting structure, and from the starting structure too where the guess goes far. A few collinear magnetic orders are tried wherever a moment survives, and the relaxation keeps the starting symmetry unless such an order lowers it. All this is at 0 K, for perfectly ordered crystals, without zero-point energy, spin–orbit coupling, a Hubbard U or long-range dispersion forces. VASP gives the energies, forces and stresses, and our own optimiser moves the atoms and the cell, with the stress corrected for the finite cutoff. In our tests, runs on one structure settled in states up to 0.17 eV per atom apart, and volumes were up to 8% too small.", "caveats": ["In our tests on magnetic metals, MS2's runs in VASP on one structure settled in states up to 0.17 eV per atom apart."]}, "structure": {"origin_choice": 2, "cell": {"a": 4.633, "c": 7.189}, "sites": [["Nb", "4a", 0, 0.75, 0.125], ["Co", "8d", 0, 0, 0.5]], "relaxed_in": "MS2", "starting_structure": "a measured one from the Crystallography Open Database", "before_relaxation": {"space_group": "Fd-3m", "origin_choice": 2, "cell": {"a": 6.774}, "sites": [["Nb", "8a", 0.125, 0.125, 0.125], ["Co", "16d", 0.5, 0.5, 0.5]]}}, "values": {"volume_Å3_per_atom": 12.86, "density_g_per_cm3": 9.07, "formation_energy_eV_per_atom": -0.113, "band_gap_eV": 0.0, "magnetic_order": "antiferromagnetic", "net_spin_moment_μB_per_formula_unit": 0.0, "largest_atomic_spin_moment_μB": 1.05}, "measured": ["Measured at an unlisted temperature, in space group Fd-3m: a = 6.774 Å (Pargeter and Hume-Rothery, Journal of the Less-Common Metals 12, 366, 1967; COD 1525052). The relaxed volume is 0.7% smaller. The relaxed crystal is less symmetric than the measured one: its cell's shape differs by strains of up to 6.2%."], "notes_on_the_results": {"notes": ["Relaxed NbCo₂: space group I4_1/amd, 6 atoms in the primitive cell, 12.86 Å³ per atom, 9.07 g/cm³", "The crystal began in space group Fd-3m with 6 atoms in the primitive cell, and lost some of that symmetry.", "Neighbours: Nb has 12 Co (8 at 2.74 and 4 at 2.93 Å) and 4 Nb at 2.93 Å. Co has 6 Co (2 at 2.32 and 4 at 2.43 Å) and 6 Nb (4 at 2.74 and 2 at 2.93 Å) [icosahedron].", "Formation energy: −0.113 eV per atom, from bcc Nb (space group Im-3m) and ferromagnetic fcc Co (space group Fm-3m, not its usual form).", "Magnetism: antiferromagnetic, with no net moment. Spins are parallel out to 2.32 Å, and opposed in all of the Co–Co pairs at 2.43 Å. The spins form alternating (001) layers, 1.8 Å apart. In the usual cubic axes of the undistorted crystal, they are (100) layers. The moments within atomic spheres, whose radii are about 0.4 of each atom's shortest bond and so grow with it, are Co ±1.05 μB.", "This is the lowest state found from 12 collinear starts (one more did not converge). On the structure to which parallel spins first relaxed, rougher runs with fewer k-points give the states these energies in meV per Co, by the share of pairs that are opposed: Co opposed to Nb (none of Co–Co at 2.37 Å and all of Co–Nb at 2.78 Å) (0.2 μB on Nb and 0.4 μB on Co), 0; this order (2/3 of Co–Co at 2.37 Å), +32; half of Co–Co at 2.37 Å (0.1 μB on Nb), +49. With each relaxed and with the full k-points, this state lies 25 meV per Co below parallel spins. The order that is lowest in the list ends 127 meV per Co above this one. The list leaves out further states, from +68 up.", "This order ends lower than in the list, after a relaxation that strains the crystal by up to 7.1%.", "Parallel spins gain 102 meV per Co when they are relaxed from the opposed order's symmetrised structure and larger moments. The comparison of the orders is with that state.", "Band gap (MS2): none, so it is a metal. The density of states at the Fermi level, averaged over about 0.1 eV, is 1.03 per eV per atom."]}, "run_times": {"this_calculation": ["VASP, MS2 single point, 18 runs (6 atoms): from 2.1 min (7×7×7 k-mesh, light settings) to 2.5 h (9×9×9 k-mesh, spin-polarised) on 4 vCPUs (AMD EPYC), summing to 9.8 h.", "VASP, MS2 single point, 3 runs (spin-polarised): from 6.5 min (6 atoms, 600 k-points) to 5.4 h (12 atoms, 256 k-points, light settings) on 16 vCPUs (AMD EPYC), summing to 6.9 h.", "The learned potential PET-OMat, finite-difference Hessian to precondition DFT's relaxation, 11 runs (6 atoms): 7 to 16 s each on 4 vCPUs, summing to 99 s.", "VASP, MS2 relaxation, 11 runs (6 atoms, spin-polarised): from 8.9 min (245 k-points, 4 steps) to 71 min (7×7×7 k-mesh, 4 steps) on 16 vCPUs (AMD EPYC), summing to 5.9 h.", "VASP, MS2 single point, with its SCF unconverged, 3 runs (12 atoms, 256 k-points, spin-polarised, light settings): 1.9 to 3.2 h each on 16 vCPUs (AMD EPYC), summing to 7.5 h.", "VASP, check of an input that wasn't run, unfinished, 2 runs: 2 s each on 16 vCPUs (AMD EPYC).", "VASP, MS2 single point with band energies (6 atoms, 600 k-points, bands at 280 k-points, spin-polarised): 16 min on 16 vCPUs (AMD EPYC).", "Together these used 369 vCPU-hours."]}}